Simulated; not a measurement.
{"formula": "Sr8IrAg2", "space_group": "C2/m", "property": "plasma frequency and Fermi velocity", "method": {"name": "r²SCAN+rVV10", "program": "The DFT code and BoltzTraP2 26.3.1", "known_error": "In our tests on 28 metals, its plasma frequencies missed the measured ones by 13% in the median and were mostly too high, most of all in the magnets Fe and FeSn, at 1.7 and 2.6 times the measured."}, "notes": ["BoltzTraP2 interpolated the bands from 922 irreducible k-points. The sums over the Fermi surface are at 300 K, without spin–orbit coupling. The plasma frequency is Drude's, unscreened. All electrons are taken to have one mean free path λ, which isn't calculated. Correlations that make electrons heavier are left out.", "These are the figures of the magnetic order that is given, and can change much with that order."], "caution": "The crystal's structure or ground state is in some doubt; see the notes after the results.", "structure": {"cell": {"a": 14.589, "b": 7.989, "c": 8.174, "beta": 90.75}, "sites": [["Sr", "4i", 0.1945, 0, 0.1073], ["Sr", "4i", 0.296, 0, 0.6044], ["Sr", "8j", 0.0419, 0.2465, 0.757], ["Ir", "2a", 0, 0, 0], ["Ag", "4i", 0.094, 0, 0.4531]], "relaxed_in": "r²SCAN+rVV10", "starting_structure": "a calculated one from the Alexandria database"}, "values": {"plasma_frequency_eV": 1.73, "rms_fermi_velocity_1e5_m_per_s": 3.04, "resistivity_times_mean_free_path_1e-16_ohm_m2": 54.4, "lowest_plasma_frequency_eV": 1.62, "highest_plasma_frequency_eV": 1.81, "resistivity_times_mean_free_path_along_best_axis_1e-16_ohm_m2": 50.2, "resistivity_times_mean_free_path_along_worst_axis_1e-16_ohm_m2": 61.4, "spin_polarisation_of_current_percent": -16}, "ground_state": {"method": "r²SCAN+rVV10", "program": "dft", "energy_above_hull_meV_per_atom": 72, "magnetic_order": "ferromagnetic", "kind_of_order_is_decided_in_this_method": false}, "notes_on_the_results": {"notes": ["The plasma frequency is 1.81 eV along b, 1.77 at 12° from a and 1.62 at 12° from the normal to the ab plane, with a root mean square of 1.73.", "The resistivity times λ is 50.2 × 10⁻¹⁶ Ω m² at 11° from a, 52.7 along b and 61.4 at 11° from the normal to the ab plane, with a harmonic mean of 54.4.", "The mean plasma frequency is 1.13 eV for the majority spin and 1.32 eV for the minority spin, which add in squares. In these sums the two spins have 0.26 and 0.28 states per eV and atom, with root-mean-square velocities of 2.83 and 3.22 × 10⁵ m/s. With one relaxation time, the current's spin polarisation is 16%, in favour of the minority spin.", "The remaining notes are on the crystal's structure and ground state.", "The magnetic order is undecided, since no order with opposed spins was tried. DFT often gives a metal weak moments that the real one lacks, so this one's may not be real."]}, "run_times": {"this_property": ["r²SCAN+rVV10 single point with band energies, 8 runs (11 atoms, 200 k-points, spin-polarised): from 77 s (bands at 53 k-points) to 2.7 min (bands at 320 k-points) on 16 vCPUs (AMD EPYC), summing to 17 min.", "BoltzTraP2, band interpolation and Boltzmann transport, 4 runs (11 atoms, 14 bands): from 3 s (53 irreducible k-points) to 7 s (922 irreducible k-points) on 4 vCPUs (AMD EPYC), summing to 17 s.", "Together these used 4.5 vCPU-hours."]}}